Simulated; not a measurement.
{"formula": "Sc5Pd4Si6", "space_group": "Immm", "property": "surface energy and work function", "of": {"face": "(0 1 1)", "terminations": ["Pd, with Si at 0.58 Å beneath it as cut", "ScSi, with Sc at 0.44 Å beneath it as cut"]}, "method": {"name": "r²SCAN on a slab", "program": "dft", "known_error": "In our r²SCAN tests, work functions were 0.2 eV too low on average and up to 0.7 (37 faces of 16 crystals), and five elements' mean surface energies within 21% of measurement; compounds' are untested."}, "notes": ["The surface stress is rough: in our test on one face of a metal, it went from 0.8 to 1.9 N/m with the mesh and the thickness.", "The cut breaks 18.5 Sc–Pd (2.88 to 3.37 Å), 15.4 Sc–Si (2.74 to 3.02 Å), 9.3 Sc–Sc (3.60 to 3.69 Å), 3.1 Pd–Si (2.44 Å) and 3.1 Si–Si (2.35 Å) bonds per nm², for the two new faces together.", "The slab's two sides differ, so its energy and stress are their means, and any pair of numbers is in the order of the terminations.", "The slab is bare and stoichiometric. A learned potential (PET-OMat) chose its cut and starting positions, from which r²SCAN relaxed it, with its middle held. A reconstruction may have been missed, and no other thickness was tried."], "values": {"mean_surface_energy_J_per_m2": 1.56, "work_function_eV": [4.31, 3.2], "mean_tensile_surface_stress_averaged_over_directions_N_per_m": 0.9, "outer_atoms_move_out_from_slab_middle_A": [{"Pd": -0.26}, {"Sc": -0.05, "Si": -0.12}]}, "structure": {"cell": {"a": 3.983, "b": 9.465, "c": 13.208}, "sites": [["Sc", "2a", 0, 0, 0], ["Sc", "4h", 0, 0.1714, 0.5], ["Sc", "4i", 0, 0, 0.2725], ["Pd", "8l", 0, 0.2674, 0.1687], ["Si", "4j", 0.5, 0, 0.4114], ["Si", "8l", 0, 0.3761, 0.3532]], "relaxed_in": "r²SCAN", "starting_structure": "a measured one from the Crystallography Open Database", "slab": {"atoms": 30, "thickness_A": 15.4, "surface_cell": {"a": 3.98, "b": 8.36, "gamma": 76.2}}}, "ground_state": {"method": "r²SCAN", "program": "dft", "energy_above_hull_meV_per_atom": 0, "magnetic_order": "none"}, "run_times": {"this_property": ["The learned potential PET-OMat, first guess at the structure, which DFT may not use (15 atoms): 7 s on 4 vCPUs (AMD EPYC).", "The learned potential PET-OMat, screening and relaxations of candidate slabs, 3 runs (at most 112 atoms): from 38 s (1 face) to 4.1 min (15 faces) on 16 vCPUs (AMD EPYC), summing to 6.0 min.", "r²SCAN relaxation in a fixed cell, 3 runs (cell with vacuum): from 38 s (30 atoms, 40 k-points, 5 steps) to 91 s (30 atoms, 50 k-points, 6 steps) on 16 vCPUs (AMD EPYC), summing to 3.5 min.", "r²SCAN single point, 6 runs: from 35 s (30 atoms, 84 k-points, cell with vacuum) to 2.1 min (90 atoms, 30 k-points, cell with vacuum) on 16 vCPUs (AMD EPYC), summing to 7.9 min.", "Together these used 4.7 vCPU-hours.", "These runs were for 3 cuts of its faces together."]}}